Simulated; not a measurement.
{"formula": "Ca2CeThAs4", "space_group": "P2/m", "property": "effective masses", "method": {"name": "r²SCAN+rVV10 without spin–orbit coupling or phonons, as the bare bands' conductivity masses, averaged over each edge's carriers at 300 K", "program": "The DFT code and BoltzTraP2 26.3.1"}, "notes": ["A carrier's mass is the harmonic mean over directions.", "The distance to the next band is the least at one k-point, among the states within 0.1 eV of the edge.", "A density-of-states mass gives the effective density of states at 300 K, and can lie under the conductivity mass where a band isn't parabolic.", "Values are capped at 50 mₑ. A heavier mass is only rough, and the interpolation's noise can make it far too light.", "In reality an actinide's 5f bands are much changed by spin–orbit coupling and by correlation, which are left out, so the figures for any edge that is made of them are only a rough guide.", "Coordinates of k are in the reciprocal axes of the conventional cell.", "The remaining notes are on the crystal's structure and ground state.", "r²SCAN leaves the 4f electron of trivalent Ce at the Fermi level, which can make an insulator a metal. A partly filled 4f shell has several states in r²SCAN, and a calculation can end in one that is up to 0.1 eV per atom above the lowest."], "caution": "Some of these results are doubtful; see the notes after them.", "structure": {"cell": {"a": 7.257, "b": 4.256, "c": 7.369, "beta": 109.79}, "sites": [["Ca", "1a", 0, 0, 0], ["Ca", "1f", 0, 0.5, 0.5], ["Ce", "1e", 0.5, 0.5, 0], ["Th", "1g", 0.5, 0, 0.5], ["As", "2m", 0.2632, 0, 0.7581], ["As", "2n", 0.2599, 0.5, 0.2498]], "relaxed_in": "r²SCAN+rVV10", "starting_structure": "a calculated one from the Alexandria database"}, "values": {"electron_mass_mₑ": 25, "electron_masses_by_direction_mₑ": {"along b": 14, "at 2° from [101]": 32, "along [10−1]": "over 50"}, "electron_density_of_states_mass_mₑ": 12, "effective_density_of_conduction_states_at_300_K_per_cm3": 1e+21, "conduction_bottom_at": "zone-boundary point k = (0.5, 0, −0.5)", "distance_to_the_next_conduction_band_eV": 0.04, "hole_mass_mₑ": 1.0, "hole_masses_by_direction_mₑ": {"along b": 0.93, "at 5° from the normal to the ab plane": 0.98, "at 5° from a": 1.1}, "hole_density_of_states_mass_mₑ": 1.5, "effective_density_of_valence_states_at_300_K_per_cm3": 4.5e+19, "valence_top_at": "Γ", "distance_to_the_next_valence_band_eV": 0.0}, "ground_state": {"method": "r²SCAN+rVV10", "program": "dft", "energy_above_hull_meV_per_atom": 1, "magnetic_order": "none"}, "notes_on_the_results": {"notes": ["Electrons, whose edge lies at the zone-boundary point k = (0.5, 0, −0.5): 13.7 mₑ along b, 31.9 at 2° from [101] and 75 along [10−1], with a harmonic mean of 25.5. Their density-of-states mass, with all bands and valleys, is 11.7 mₑ. At the edge's own wavevector, the next band lies 0.16 eV higher. Among the states within 0.1 eV of the edge, that vertical distance falls to about 0.04 eV.", "Two bands meet at the valence top, to within 5 meV.", "HSE06 puts the conduction bottom at Γ, so the electrons' masses may differ from these.", "The conduction band may be cerium's 4f, which r²SCAN misplaces.", "The remaining notes are on the crystal's structure and ground state.", "At its size, the gap in r²SCAN+rVV10 is typically 20 to 40% too narrow, by our tests, and can be under half the real one.", "Its Ce comes out tetravalent, with no moment, which is doubtful in a compound without N, O, F or Cl: in our tests Ce was trivalent in all 30 such compounds that had a gap and a measured structure, though most of their formulas ask for that. So the real crystal, if it exists, may have moments on Ce, and then a narrower gap or none, whatever the method's usual error."], "on_the_method": {"known_error": "We have no test on bands as narrow as its electrons', whose masses depend strongly on the functional, and whose real carriers often hop as small polarons."}}, "run_times": {"this_property": ["r²SCAN+rVV10 single point with band energies, 5 runs (8 atoms, 120 k-points): from 9 s (bands at 260 k-points) to 25 s (bands at 78 k-points) on 16 vCPUs, summing to 70 s.", "r²SCAN+rVV10 single point with band energies (8 atoms, 120 k-points, bands at 1 k-point): 9 s on 4 vCPUs (AMD EPYC).", "BoltzTraP2, band interpolation and Boltzmann transport (8 atoms, 14 bands, 599 irreducible k-points): 8 s on 4 vCPUs (AMD EPYC).", "Together these used 20 vCPU-minutes."]}}